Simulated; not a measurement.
{"formula": "MoCl3", "space_group": "C2/m", "property": "Bader charges", "method": {"name": "r²SCAN+U+rVV10 (U = 2.7 eV on Mo), with Bader's analysis of the density", "program": "our DFT code", "known_error": "In our tests on over 100 crystals, our DFT code's and VASP's mean charges of an element differed by 0.01 e in the median, and by about 0.3 e at most, in perchlorates, where our DFT code's match a calculation with all the electrons."}, "notes": ["A Bader charge is not an oxidation state: in a salt it's usually smaller, and in an alloy it also counts how the atoms share the space.", "Our own script averages the atoms' charges, and gives any maximum of the density on a bond between two like atoms of a non-metal or metalloid to those atoms.", "The remaining notes are on the crystal's structure and ground state.", "r²SCAN+U+rVV10 can choose the wrong magnetic order, or give one to a crystal that really has none."], "caution": "The crystal's structure or ground state is in some doubt; see the notes after the results.", "values": {"mean_charges_e": {"Mo": 1.74, "Cl": -0.58}, "mean_basin_volumes_Å3": {"Mo": 13.9, "Cl": 27.8}}, "structure": {"cell": {"a": 6.196, "b": 10.726, "c": 6.207, "beta": 109.05}, "sites": [["Mo", "4g", 0, 0.1664, 0], ["Cl", "4i", 0.2338, 0, 0.2421], ["Cl", "8j", 0.2503, 0.328, 0.2399]], "relaxed_in": "r²SCAN+U+rVV10 (U = 2.7 eV on Mo)", "starting_structure": "a calculated one from the Materials Project"}, "ground_state": {"method": "r²SCAN+U+rVV10", "program": "our DFT code", "energy_above_hull_meV_per_atom": 0, "magnetic_order": "antiferromagnetic"}, "notes_on_the_results": {"notes": ["The remaining notes are on the crystal's structure and ground state.", "A U works against bonds between atoms of Mo or W, and favours moments in their place. In this crystal, atoms of Mo or W have moments, and their polyhedra share edges or faces. Not all such neighbours really bond. But if these do, their moments, their couplings and the gap may be false, and a form with shorter bonds may be more stable.", "The gap in r²SCAN+U+rVV10 may be too narrow, but a U on Mo or W can also open a gap in a crystal that is really a metal."]}, "run_times": {"this_property": ["Our DFT code, r²SCAN+U+rVV10 single point with Bader charges (8 atoms, 6×6×6 k-mesh, spin-polarised): 24 s on 16 vCPUs (AMD EPYC)."]}}